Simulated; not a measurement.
{"formula": "YGeTe4", "space_group": "Cmc2_1", "property": "relaxed structure and formation energy", "method": {"name": "r²SCAN+rVV10", "program": "dft", "known_error": "On layered crystals in our tests, it missed measured formation enthalpies by 0.08 eV per atom and volumes by 1.9% on average. Its competing phases and elements may have used any of our builds. Put on one zero, their energies agreed within 0.13 meV per atom in nine of ten, but about one magnetic run in fifty ended in another state."}, "notes": ["A learned potential took the relaxation's first steps, and DFT finished it. No distortion of lower symmetry was looked for, except any that an order of spins or orbitals brings, so the crystal may be unstable against one.", "The values with spin–orbit coupling rest on a further run, with no atom moved. All the others leave it out.", "The hull is built from a list of measured and predicted phases of these elements, in the same method. Most of those were relaxed by a learned potential and then loosely by DFT, which in a few left the potential's cell as it was.", "In our tests the cohesive energies of 22 transition metals missed by 0.4 eV per atom on average, and a compound carries its elements' errors in proportion.", "The states at the Fermi level are averaged over about 0.1 eV.", "A label such as Te1 counts that element's sites, in the structure's order.", "The formation energy is relative to hcp Y (ferromagnetic in r²SCAN+rVV10, unlike the real metal; the moments lower that metal by about 40 meV per Y atom), diamond Ge and trigonal Te.", "Our list of phases has no other structure of this formula, so none was compared."], "structure": {"cell": {"a": 4.015, "b": 16.491, "c": 11.51}, "sites": [["Y", "4a", 0, 0.1598, 0], ["Ge", "4a", 0, 0.2747, 0.2188], ["Te", "4a", 0, 0.1169, 0.7383], ["Te", "4a", 0, 0.2081, 0.4298], ["Te", "4a", 0, 0.4047, 0.6965], ["Te", "4a", 0, 0.486, 0.4902]], "relaxed_in": "r²SCAN+rVV10", "before_relaxation": {"source": "a calculated one from the Alexandria database", "space_group": "Cmc2_1", "cell": {"a": 4.012, "b": 17.381, "c": 11.531}, "sites": [["Y", "4a", 0, 0.1613, 0], ["Ge", "4a", 0, 0.2762, 0.2146], ["Te", "4a", 0, 0.1186, 0.7383], ["Te", "4a", 0, 0.2113, 0.4288], ["Te", "4a", 0, 0.399, 0.6987], ["Te", "4a", 0, 0.4775, 0.4913]]}}, "values": {"formation_energy_eV_per_atom": -0.665, "energy_above_hull_meV_per_atom": 79, "cohesive_energy_eV_per_atom": 3.73, "band_gap_eV": 0.0, "states_at_fermi_level_per_eV_per_atom": 0.32, "unenhanced_sommerfeld_coefficient_mJ_per_K2_per_mol_of_atoms": 0.75, "density_g_per_cm3": 5.86, "volume_Å3_per_atom": 31.75, "magnetic_order": "none", "formation_energy_with_spin_orbit_eV_per_atom": -0.666, "band_gap_with_spin_orbit_eV": 0.0, "states_at_fermi_level_with_spin_orbit_per_eV_per_atom": 0.32, "dimensions_of_bonding": 2, "is_polar": true, "nearest_neighbours_Å": {"Ge–Te": 2.67, "Te–Te": 2.73, "Y–Te": 3.07}, "neighbours": {"Y": "7 Te at 3.07 to 3.21 Å and 1 Ge at 3.15 Å", "Ge": "3 Te (1 at 2.67 and 2 at 2.70 Å) and 1 Y at 3.15 Å [GeTe₃, with angles of 96 and 101°]", "Te1": "2 Ge at 2.70 Å (96° apart) and 1 Y at 3.09 Å", "Te2": "1 Ge at 2.67 Å and 2 Y at 3.07 Å", "Te3": "1 Te at 2.73 Å and 2 Y at 3.21 Å", "Te4": "1 Te at 2.73 Å and 2 Y at 3.13 Å"}, "lowest_mixture_of_other_formulas": [{"formula": "YTe3", "space_group": "Cmcm", "share_of_atoms": 0.667, "formation_energy_eV_per_atom": -1.081, "structure_is_from": "the Materials Project"}, {"formula": "GeTe", "space_group": "R-3m", "share_of_atoms": 0.333, "formation_energy_eV_per_atom": -0.069, "structure_is_from": "Alexandria"}], "energy_above_that_mixture_meV_per_atom": 79}, "notes_on_the_results": {"notes": ["Through its 7 Te, Y shares faces with 2 Y, and edges with 2 Ge. Through its 3 Te, Ge shares edges with 2 Y, and corners with 2 Ge (Ge–Te–Ge 96°).", "The strongest bonds, judged by their lengths, form layers, and the shortest contact between those is Te–Te at 3.83 Å.", "No lower state came from starting with parallel spins."]}, "run_times": {"relaxation_and_ground_state": ["The learned potential PET-MAD, first guess at the structure, which DFT may not use (12 atoms): 12 s on 4 vCPUs (AMD EPYC).", "r²SCAN+rVV10 single point, 2 runs (12 atoms): 32 s (24 k-points, spin-polarised) and 41 s (120 k-points, light settings) on 4 vCPUs (Intel Xeon).", "r²SCAN+rVV10 single point, 2 runs (12 atoms, 120 k-points, spin-polarised, light settings): 7 to 22 s each on 16 vCPUs.", "r²SCAN+rVV10 relaxation, 2 runs (12 atoms): 41 s (120 k-points, 8 steps) and 72 s (270 k-points, 6 steps) on 16 vCPUs (Intel Xeon).", "r²SCAN+rVV10 single point with band energies (12 atoms, 120 k-points, bands at 133 k-points): 59 s on 16 vCPUs (Intel Xeon).", "r²SCAN+rVV10 single point with density of states (12 atoms, 81 k-points, 648-point k-mesh for the density of states): 29 s on 16 vCPUs (Intel Xeon).", "r²SCAN+rVV10+SOC single point with density of states (12 atoms, 81 k-points, 648-point k-mesh for the density of states): 1.9 min on 16 vCPUs (Intel Xeon).", "Together these used 97 vCPU-minutes."]}}